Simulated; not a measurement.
{"material": "amorphous Mo₅₂Ta₂₆Ti₂₂", "nominal_atomic_percent": {"Mo": 52.0, "Ta": 26.0, "Ti": 22.0}, "how_its_cells_were_made": "The learned potential PET-MAD-S 1.6 cooled 6 melts of about 100 atoms (starting temperature 2300 to 2600 K) at 18 to 190 K/ps, with its pressure corrected to DFT's, to 45% of their starting temperature, and then to 300 K in a few ps. VASP, in r²SCAN at one k-point, without spin, then relaxed each glass's atoms and volume at 0 K. So fast a quench leaves more disorder than a real glass has, and the composition may really crystallise or unmix.", "cells": 3, "density": {"method": "The volume that VASP's r²SCAN gave after the learned potential's quench.", "known_error": "Against 31 measured amorphous metals it was 3% high on average, and its root-mean-square error in a change was 9%.", "g_per_cm3": 10.6}, "resistivity": {"method": "Calculated by the Kubo–Greenwood formula, in r²SCAN without spin, by our plane-wave PAW DFT code, at 500 eV on a shifted 3×3×3 mesh. The formula's delta function is broadened to a half-width of 0.1 eV at 1/e of its height. The cells' conductivities are averaged over the axes and then over the cells. The structure is VASP's relaxed one, with no thermal motion, so the temperature enters only by the Fermi function. Spin–orbit coupling, localisation beyond the cell, and a real sample's impurities, voids and surfaces are left out.", "known_error": "It narrowly missed our bar on 93 measured amorphous metals with under 40% of Mn, Fe and Co. It was about 10% low on average, and the root-mean-square error of the logarithm was 26% (32% among films), against 53% for one constant. By a split made afterwards, the 71 that are based on transition metals give 21% against 28%, with 83% of clearly different pairs in the right order, where our bar is 85%. All ten that measure over 300 µΩ cm came out at 0.4 to 0.7 of that. Only one of the 93 held nitrogen, and none was a boride or phosphide of an early transition metal.", "numerical_tests": "In tests on other cells, a 4×4×4 mesh moved seven resistivities by −2 to +7%. In PBEsol, 200 atoms moved three glasses' by about 1%, and raised a better conductor's by 19%. Our own sum on VASP's matrix elements agreed within 3% in three cells, in r²SCAN and PBEsol.", "cautions": ["Some of these results are doubtful; see the notes after them."], "at_300_k_microohm_cm": 130.0, "its_standard_error_over_the_cells": 3.0, "by_cell_microohm_cm": {"1": 128.0, "2": 127.0, "3": 136.0}, "at_other_broadenings_microohm_cm": {"0.05 eV": 134.0, "0.2 eV": 124.0, "0.4 eV": 118.0}, "notes_on_the_results": {"cautions": ["In cells 2 and 3, Bragg reflections are stronger than in most of our glasses, and such partial order can lower the resistivity.", "In cell 2, the program found no broadening at which the conductivity is level at 300 K.", "Among the checked alloys that were calculated at 100 to 200 µΩ cm, one constant did as well as this method (22%), so a small difference from another such alloy may not be real."]}}, "thermal_conductivity": {"method": "The electrons' part is from the same Kubo–Greenwood sums, in r²SCAN without spin, by our plane-wave PAW DFT code. The vibrations' part is by the harmonic theory of Allen and Feldman, in r²SCAN without spin, by our plane-wave PAW DFT code. That relaxed the atoms of cells 1 and 2 again, and found the force constants by perturbation theory, at 500 eV and Γ with the levels smeared by 0.2 eV. They were interpolated to 4×4×4 wavevectors, and the theory's delta function was given a standard deviation of 0.52 meV. The structure is frozen at every temperature. Anharmonicity and the long free paths of sound waves are left out.", "known_error": "It failed our check on 17 totals from laboratories, with a root-mean-square error of the logarithm of 44%, against 42% for a guess from one resistivity for all. Without one paper's three Fe–Sn films, whose values are indirect, those are 27 and 39%. By a split made afterwards, the seven non-magnetic ones, all bulk glasses of Zr or Pd, give 9 and 15%, but are too few to judge by. The electrons' part has the resistivity's error. In five non-magnetic glasses the vibrations' part was 0.4 to 0.8 of what the measured total leaves after the Wiedemann–Franz law. Only room temperature was compared.", "total_at_300_k_w_per_m_k": 6.37, "electrons_part_at_300_k_w_per_m_k": 5.78, "their_lorenz_number_v2_per_k2": 2.51e-08, "vibrations_part_at_300_k_w_per_m_k": 0.59, "total_by_temperature_w_per_m_k": {"100 K": 2.34, "150 K": 3.36, "200 K": 4.35, "250 K": 5.36, "300 K": 6.37, "400 K": 8.42, "500 K": 10.5, "600 K": 12.6}}, "thermopower": {"method": "The same Kubo–Greenwood sums, in r²SCAN without spin, by our plane-wave PAW DFT code.", "known_error": "It isn't converged in the mesh or the broadening, and halving or doubling that flipped its sign in about a third of 270 alloys. In three papers' nine glasses, eight of them based on Ca or Ga, its sign was right, and its root-mean-square error was 4 µV/K, against 6 for guessing zero. It didn't follow their changes with composition.", "at_300_k_microvolt_per_k": 2.1, "its_standard_error_over_the_cells": 2.0, "at_other_broadenings_microvolt_per_k": {"0.05 eV": 0.0, "0.2 eV": 1.8}}, "density_of_states": {"method": "Our sums over the same levels, in r²SCAN without spin, by our plane-wave PAW DFT code, each broadened by exp(−x²/s²) with s = 0.15 eV, and counting both spins.", "known_error": "It wasn't checked against measurements. A measured Sommerfeld coefficient is larger than the bare one, by the electrons' coupling to vibrations and spins.", "at_the_fermi_level_per_ev_and_atom": 0.89, "bare_sommerfeld_coefficient_mj_per_k2_and_mole_of_atoms": 2.1, "by_depth_below_the_fermi_level_per_ev_and_atom": {"0.5 eV": 1.06, "1 eV": 1.17, "1.5 eV": 1.26, "2 eV": 1.32, "2.5 eV": 1.21, "3 eV": 0.92, "3.5 eV": 0.97, "4 eV": 1.04, "4.5 eV": 0.62, "5 eV": 0.2, "5.5 eV": 0.15, "6 eV": 0.11, "6.5 eV": 0.07, "7 eV": 0.06, "7.5 eV": 0.0, "8 eV": 0.0}}, "thermodynamics": {"method": "Our harmonic sums over the modes of cells 1 and 2, in r²SCAN without spin, by our plane-wave PAW DFT code, at constant volume and with no part for electrons or spins.", "known_error": "They weren't checked against measurements. They leave out anharmonicity, expansion, the glass transition and the configurational entropy.", "heat_capacity_j_per_g_k": {"100 K": 0.152, "150 K": 0.188, "200 K": 0.206, "250 K": 0.214, "300 K": 0.22, "400 K": 0.225, "500 K": 0.227, "600 K": 0.229}, "vibrational_entropy_at_300_k_j_per_k_and_mole_of_atoms": 34.9, "zero_point_energy_mev_per_atom": 29.7}, "notes_on_the_results": {"remarks": ["2 of the 6 melts showed Bragg peaks at first, and ended amorphous only when cooled again, faster.", "3 of the 6 melts ended with crystallites or stacked layers, and are left out."]}, "run_times": ["r²SCAN ground state and Kubo–Greenwood sums in our DFT code, 3 runs (100 atoms): 340 to 365 s each on 16 vCPUs (AMD EPYC).", "r²SCAN relaxation, perturbation theory and Allen–Feldman sums in our DFT code, 2 runs (100 atoms): 803 to 1,089 s each on 16 vCPUs (AMD EPYC)."]}